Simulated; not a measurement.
{"formula": "C11H16N3O8P", "space_group": "P-1", "property": "electric field gradients and quadrupole couplings", "method": {"name": "r²SCAN+rVV10", "program": "dft", "known_error": "In our tests on 74 crystals, 83 quadrupole couplings of various elements lay typically 10% from the measured ones, and within 25% four times in five, though small ones can be far off."}, "notes": ["The gradients are for atoms at rest. Vzz is the tensor's principal value of largest size. A coupling is the size of eQVzz/h, for the isotope's tabulated quadrupole moment Q (Stone, IAEA, INDC(NDS)-0833, 2021). A site's number counts its element's sites in the structure's order.", "Our tests had no ²H, and no ¹⁴N in a molecule. Where water or a CH₃, NH₃ or NH₄ group turns, a measured coupling is an average, and can be far smaller.", "The remaining notes are on the crystal's structure and ground state.", "In a crystal of molecules, the gap in r²SCAN+rVV10 was typically 35 to 45% narrower than by G₀W₀ in our tests."], "caution": "Some of these results are doubtful; see the notes after them.", "values": {"sites": {"C1": {"Vzz_1e21_V_per_m2": 3.67, "asymmetry": 0.17}, "C2": {"Vzz_1e21_V_per_m2": 2.78, "asymmetry": 0.61}, "C3": {"Vzz_1e21_V_per_m2": 2.6, "asymmetry": 0.56}, "C4": {"Vzz_1e21_V_per_m2": 3.06, "asymmetry": 0.03}, "C5": {"Vzz_1e21_V_per_m2": 3.92, "asymmetry": 0.26}, "C6": {"Vzz_1e21_V_per_m2": 1.27, "asymmetry": 0.33}, "C7": {"Vzz_1e21_V_per_m2": 2.7, "asymmetry": 0.59}, "C8": {"Vzz_1e21_V_per_m2": 1.19, "asymmetry": 0.13}, "C9": {"Vzz_1e21_V_per_m2": 3.21, "asymmetry": 0.47}, "C10": {"Vzz_1e21_V_per_m2": 0.99, "asymmetry": 0.12}, "C11": {"Vzz_1e21_V_per_m2": 1.2, "asymmetry": 0.24}, "H1": {"Vzz_1e21_V_per_m2": 2.85, "asymmetry": 0.03, "isotope": "2H", "quadrupole_coupling_size_MHz": 0.197, "highest_NQR_line_MHz": 0.149}, "H2": {"Vzz_1e21_V_per_m2": 2.77, "asymmetry": 0.03, "isotope": "2H", "quadrupole_coupling_size_MHz": 0.191, "highest_NQR_line_MHz": 0.145}, "H3": {"Vzz_1e21_V_per_m2": 2.75, "asymmetry": 0.03, "isotope": "2H", "quadrupole_coupling_size_MHz": 0.19, "highest_NQR_line_MHz": 0.144}, "H4": {"Vzz_1e21_V_per_m2": 2.83, "asymmetry": 0.02, "isotope": "2H", "quadrupole_coupling_size_MHz": 0.196, "highest_NQR_line_MHz": 0.148}, "H5": {"Vzz_1e21_V_per_m2": 2.76, "asymmetry": 0.02, "isotope": "2H", "quadrupole_coupling_size_MHz": 0.191, "highest_NQR_line_MHz": 0.144}, "H6": {"Vzz_1e21_V_per_m2": 2.71, "asymmetry": 0.03, "isotope": "2H", "quadrupole_coupling_size_MHz": 0.187, "highest_NQR_line_MHz": 0.142}, "H7": {"Vzz_1e21_V_per_m2": 2.69, "asymmetry": 0.07, "isotope": "2H", "quadrupole_coupling_size_MHz": 0.186, "highest_NQR_line_MHz": 0.143}, "H8": {"Vzz_1e21_V_per_m2": 2.86, "asymmetry": 0.03, "isotope": "2H", "quadrupole_coupling_size_MHz": 0.198, "highest_NQR_line_MHz": 0.15}, "H9": {"Vzz_1e21_V_per_m2": 2.7, "asymmetry": 0.02, "isotope": "2H", "quadrupole_coupling_size_MHz": 0.186, "highest_NQR_line_MHz": 0.141}, "H10": {"Vzz_1e21_V_per_m2": 2.62, "asymmetry": 0.07, "isotope": "2H", "quadrupole_coupling_size_MHz": 0.181, "highest_NQR_line_MHz": 0.139}, "H11": {"Vzz_1e21_V_per_m2": 2.65, "asymmetry": 0.03, "isotope": "2H", "quadrupole_coupling_size_MHz": 0.183, "highest_NQR_line_MHz": 0.139}, "H12": {"Vzz_1e21_V_per_m2": 2.76, "asymmetry": 0.01, "isotope": "2H", "quadrupole_coupling_size_MHz": 0.19, "highest_NQR_line_MHz": 0.143}, "H13": {"Vzz_1e21_V_per_m2": 2.81, "asymmetry": 0.01, "isotope": "2H", "quadrupole_coupling_size_MHz": 0.194, "highest_NQR_line_MHz": 0.146}, "H14": {"Vzz_1e21_V_per_m2": 3.48, "asymmetry": 0.16, "isotope": "2H", "quadrupole_coupling_size_MHz": 0.241, "highest_NQR_line_MHz": 0.19}, "H15": {"Vzz_1e21_V_per_m2": 2.76, "asymmetry": 0.02, "isotope": "2H", "quadrupole_coupling_size_MHz": 0.191, "highest_NQR_line_MHz": 0.144}, "H16": {"Vzz_1e21_V_per_m2": 2.67, "asymmetry": 0.03, "isotope": "2H", "quadrupole_coupling_size_MHz": 0.184, "highest_NQR_line_MHz": 0.139}, "P": {"Vzz_1e21_V_per_m2": 0.56, "asymmetry": 0.81}, "O1": {"Vzz_1e21_V_per_m2": -21.6, "asymmetry": 0.76, "isotope": "17O", "quadrupole_coupling_size_MHz": 13.4, "highest_NQR_line_MHz": 3.68}, "O2": {"Vzz_1e21_V_per_m2": -22.9, "asymmetry": 0.57, "isotope": "17O", "quadrupole_coupling_size_MHz": 14.2, "highest_NQR_line_MHz": 4.02}, "O3": {"Vzz_1e21_V_per_m2": -21.3, "asymmetry": 0.81, "isotope": "17O", "quadrupole_coupling_size_MHz": 13.2, "highest_NQR_line_MHz": 3.59}, "O4": {"Vzz_1e21_V_per_m2": -21.7, "asymmetry": 0.75, "isotope": "17O", "quadrupole_coupling_size_MHz": 13.4, "highest_NQR_line_MHz": 3.7}, "O5": {"Vzz_1e21_V_per_m2": -16.1, "asymmetry": 0.26, "isotope": "17O", "quadrupole_coupling_size_MHz": 9.94, "highest_NQR_line_MHz": 2.94}, "O6": {"Vzz_1e21_V_per_m2": -22.4, "asymmetry": 0.68, "isotope": "17O", "quadrupole_coupling_size_MHz": 13.8, "highest_NQR_line_MHz": 3.86}, "O7": {"Vzz_1e21_V_per_m2": -16.3, "asymmetry": 0.98, "isotope": "17O", "quadrupole_coupling_size_MHz": 10.1, "highest_NQR_line_MHz": 2.69}, "O8": {"Vzz_1e21_V_per_m2": -21.5, "asymmetry": 0.76, "isotope": "17O", "quadrupole_coupling_size_MHz": 13.3, "highest_NQR_line_MHz": 3.66}, "N1": {"Vzz_1e21_V_per_m2": -2.09, "asymmetry": 0.38, "Vzz_axis": "at 61° to its shortest bond (to O)", "isotope": "14N", "quadrupole_coupling_size_MHz": 1.03, "highest_NQR_line_MHz": 0.874}, "N2": {"Vzz_1e21_V_per_m2": -2.23, "asymmetry": 0.35, "Vzz_axis": "at 59° to its shortest bond (to O)", "isotope": "14N", "quadrupole_coupling_size_MHz": 1.1, "highest_NQR_line_MHz": 0.921}, "N3": {"Vzz_1e21_V_per_m2": -2.18, "asymmetry": 0.36, "Vzz_axis": "at 61° to its shortest bond (to O)", "isotope": "14N", "quadrupole_coupling_size_MHz": 1.08, "highest_NQR_line_MHz": 0.903}}}, "structure": {"cell": {"a": 8.539, "b": 9.567, "c": 9.752, "alpha": 69.07, "beta": 82.94, "gamma": 78.69}, "sites": [["C", "2i", 0.0219, 0.3436, 0.3747], ["C", "2i", 0.0457, 0.5114, 0.7026], ["C", "2i", 0.0507, 0.7331, 0.4903], ["C", "2i", 0.1851, 0.4246, 0.6508], ["C", "2i", 0.1862, 0.6627, 0.4312], ["C", "2i", 0.2438, 0.9336, 0.9529], ["C", "2i", 0.247, 0.5137, 0.5061], ["C", "2i", 0.2721, 0.7204, 0.7974], ["C", "2i", 0.4044, 0.9662, 0.2892], ["C", "2i", 0.4658, 0.2943, 0.0295], ["C", "2i", 0.4676, 0.9535, 0.6906], ["H", "2i", 0.1289, 0.2881, 0.3314], ["H", "2i", 0.1524, 0.0088, 0.8797], ["H", "2i", 0.1795, 0.799, 0.7275], ["H", "2i", 0.1885, 0.8539, 0.0478], ["H", "2i", 0.2172, 0.6419, 0.8932], ["H", "2i", 0.2426, 0.7222, 0.3261], ["H", "2i", 0.303, 0.0475, 0.2342], ["H", "2i", 0.3093, 0.9987, 0.9902], ["H", "2i", 0.3538, 0.6585, 0.7354], ["H", "2i", 0.3584, 0.901, 0.3991], ["H", "2i", 0.3687, 0.0363, 0.6325], ["H", "2i", 0.3886, 0.3619, 0.0887], ["H", "2i", 0.3947, 0.2295, 0.997], ["H", "2i", 0.4434, 0.1971, 0.7517], ["H", "2i", 0.4796, 0.6314, 0.0701], ["H", "2i", 0.4829, 0.1178, 0.3757], ["P", "2i", 0.3797, 0.8297, 0.8556], ["O", "2i", 0.0387, 0.9478, 0.2859], ["O", "2i", 0.048, 0.359, 0.9458], ["O", "2i", 0.1358, 0.0538, 0.532], ["O", "2i", 0.1816, 0.543, 0.1514], ["O", "2i", 0.2394, 0.2916, 0.7218], ["O", "2i", 0.3967, 0.3057, 0.4617], ["O", "2i", 0.4616, 0.8725, 0.204], ["O", "2i", 0.4643, 0.5257, 0.3406], ["N", "2i", 0.0193, 0.1152, 0.5903], ["N", "2i", 0.0336, 0.5629, 0.1577], ["N", "2i", 0.3781, 0.4439, 0.4323]], "relaxed_in": "r²SCAN+rVV10", "starting_structure": "a measured one from the Crystallography Open Database"}, "ground_state": {"method": "r²SCAN+rVV10", "program": "dft", "energy_above_hull_meV_per_atom": 517, "magnetic_order": "none"}, "notes_on_the_results": {"notes": ["By Löwdin's projections, N1's p orbital along the axis of Vzz holds 1.13 electrons, and the two across it 1.07 each on average; N2's p orbital along the axis of Vzz holds 1.13 electrons, and the two across it 1.06 each on average; N3's p orbital along the axis of Vzz holds 1.13 electrons, and the two across it 1.06 each on average. These counts move charge from anions to cations, so they compare only between sites with like neighbours, and to about 0.03 electron. In our tests an imbalance of under 0.2 electron followed the gradient poorly.", "Where the asymmetry is near 1, Vzz's sign and axis say little.", "The remaining notes are on the crystal's structure and ground state.", "Its volume ends 7% smaller than in the measured structure from which it began. The calculation leaves out thermal and zero-point expansion.", "The crystal's relaxation began in space group P1 with 78 atoms in the primitive cell, and ended within 0.03 Å of the higher symmetry of space group P-1."]}, "run_times": {"this_property": ["r²SCAN+rVV10 single point with electric field gradients (78 atoms, 64 k-points): 90 s on 16 vCPUs (Intel Xeon).", "r²SCAN+rVV10 single point (78 atoms, 64 k-points): 73 s on 16 vCPUs (AMD EPYC).", "Together these used 43 vCPU-minutes."]}}